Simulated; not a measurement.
{"material": "amorphous SiO₂/largely crystalline HfO₂ with an oxide layer of 50% Ac and 50% Tl, at 3.6×10¹⁴ cations/cm²", "family": "thinner and thicker dipole layers between amorphous silica and largely crystalline hafnia", "design": {"dopant": "Ac", "codopant": "Tl", "share": 50, "cations": 4}, "added_cations_1e14_per_cm2": {"Ac": 1.81, "Tl": 1.81}, "method": "Learned potentials made this structure. NEP89 quenched the two films, and PET-MAD relaxed them, and then, with every mass set to 25 u, melted the middle of the stack at 5000 K, held it at 3200 K for 4.5 ps, cooled it to 1400 K in 9 ps and then to 100 K, and relaxed it. r²SCAN at 500 eV (PAW, Γ point, dipole correction) then relaxed it for up to 12 steps, towards 0.12 eV/Å. Atoms tagged 0 stayed where the potentials put them, and those tagged 2 moved as one body. The undoped stacks' and crystalline oxides' values were calculated beforehand in the DFT code, with the same PAW files. A threshold shift is the vacuum step of a blank, which is the same stack with a layer of HfO₂, less this stack's. The blank's layer has as many cations as this one. What HSE06 adds to the blank is taken from a blank with eight. No cell was tested for whether bonds still join the silica to the hafnia.", "check_against_measurements": "At this dose the method failed its check. With La, Al and Y, mean shifts from the blank were 0.165 V off, where predicting no shift gives 0.166, though the three came out in the measured order. From the stack with no layer, which wasn't the check's zero, they were 0.05 V off. The measured values were interpolated or scaled from other doses, and the other elements and quantities are unchecked at this one. No measured shift was compared for Ac. No measured shift was compared for Tl.", "limits": "There is no silicon channel, gate metal or fixed charge, and the layer was put at the interface by hand. The potentials have no explicit long-range electrostatics. PET-MAD's energies favour large dipoles more than r²SCAN's do, so it probably exaggerates differences between layers. The slab's free faces can set its gap. The melt's height is fixed by an assumed volume for each oxide, which the added thickness mostly repeats.", "note": "This is one small glass. Its step scatters from glass to glass by 0.6 to 1.2 V, depending on the layer, so only the mean of many is a prediction. A state's shares are as the DFT code divides it among the atoms, and another division would give other shares.", "zero_of_the_shifts": "The blank only adds HfO₂ to HfO₂, which should shift nothing, yet its vacuum step lies 0.21 ± 0.05 V from that of the stack with no layer, for an unknown cause. So the zero of these shifts is unsure by about that much, and those from the blank were mostly more negative than the measured ones.", "threshold_shift_of_all_cells_V": {"mean": -0.551, "standard_error": 0.073, "cells": 127, "mean_from_the_stack_with_no_layer": -0.332}, "r2SCAN": {"vacuum_step_hafnia_less_silica_eV": -1.802, "slab_gap_eV": 3.246, "highest_filled_state_shares": {"O": 0.78, "Si": 0.01, "Hf": 0.03, "Tl": 0.16, "Ac": 0.01}, "lowest_empty_state_shares": {"O": 0.45, "Si": 0.0, "Hf": 0.55, "Tl": 0.0, "Ac": 0.0}, "threshold_shift_V": 1.139, "largest_force_left_eV_per_angstrom": 0.112, "dopants": {"Ac": {"effective_coordination_number": 4.48, "oxygen_bond_angstrom": 2.468, "share_of_its_oxygens_on_Si": 0.78, "share_of_its_oxygens_on_Hf": 0.44}, "Tl": {"effective_coordination_number": 4.65, "oxygen_bond_angstrom": 2.823, "share_of_its_oxygens_on_Si": 0.7, "share_of_its_oxygens_on_Hf": 0.5}}, "Si_O_Si_bridges": 40, "oxygens_on_one_Si": 16, "O_O_bonds": 0}, "structure_from_the_learned_potentials": {"cell_angstrom": [10.5, 10.5, 28.0], "elements": "O O O O O O O O O Si O O Si Si O Si Si Si O O O O O O O Si O O O O O Si O O O O O O O O O O Si Si Si O Si O O O Si O O O Si Si O O Si Si Si O Si O Si Si O O Si O Si Si O Hf O O Hf Hf Hf O O Hf Hf O O O O Hf O O O O Hf Hf Hf Hf Hf O O O O Hf Hf O O O Hf O Hf O O O Hf Hf O O Hf O O Hf O Hf O O O Hf Hf O O O O O O Hf O O O O O O O O O O Tl O Tl Ac O O O Ac", "tags": "01101110110101000101001000100111001000011100110111111101000100000100111121112212122111121122111111222112222212221121222222121221111122122212111111111111", "positions_angstrom": [[2.528, 2.356, 7.779], [6.038, 3.725, 15.35], [9.694, 0.39, 10.62], [9.384, 2.866, 5.506], [5.522, 1.784, 13.492], [2.352, 4.13, 11.718], [10.179, 9.457, 15.141], [5.701, 1.542, 8.164], [3.766, 2.835, 9.784], [2.24, 8.312, 9.731], [9.777, 0.232, 5.776], [1.565, 7.208, 10.782], [1.121, 2.605, 8.553], [8.77, 10.215, 15.315], [4.651, 5.591, 5.236], [5.046, 5.304, 8.39], [5.757, 1.38, 6.551], [10.111, 9.638, 9.743], [10.267, 6.33, 7.592], [7.529, 10.33, 12.144], [6.161, 8.542, 7.894], [0.676, 4.146, 8.396], [5.221, 5.425, 16.938], [8.3, 8.687, 6.224], [2.06, 7.514, 8.377], [2.782, 2.344, 6.16], [3.339, 1.669, 11.96], [6.246, 7.569, 5.451], [6.214, 5.723, 7.359], [9.686, 8.169, 10.38], [1.276, 9.611, 9.726], [10.428, 6.78, 10.824], [2.756, 3.814, 5.472], [6.211, 10.37, 6.077], [5.859, 1.902, 10.85], [10.495, 1.789, 7.711], [9.468, 9.701, 8.23], [2.093, 6.323, 6.067], [4.251, 1.66, 5.938], [3.815, 8.787, 9.68], [1.319, 2.258, 10.129], [6.344, 8.617, 10.397], [6.706, 8.83, 6.397], [8.045, 3.649, 6.092], [4.598, 4.578, 15.613], [4.94, 10.142, 12.014], [3.29, 5.213, 6.055], [6.316, 8.029, 12.873], [8.848, 1.154, 14.592], [4.941, 6.574, 9.369], [4.924, 1.255, 12.093], [5.792, 4.046, 9.141], [2.138, 2.785, 18.473], [10.179, 6.206, 12.294], [1.117, 7.121, 7.106], [6.352, 9.316, 11.858], [1.428, 1.684, 5.511], [7.371, 4.934, 5.264], [9.78, 4.975, 8.358], [2.653, 2.792, 10.955], [6.162, 5.963, 5.753], [6.855, 2.518, 6.116], [9.676, 9.382, 6.66], [8.59, 4.231, 7.532], [10.389, 1.69, 6.08], [5.302, 8.166, 9.264], [3.717, 4.89, 7.585], [0.492, 8.458, 6.414], [6.682, 8.023, 14.454], [9.639, 5.56, 9.895], [5.293, 2.529, 9.428], [8.86, 5.82, 15.216], [3.528, 9.052, 22.764], [1.625, 4.574, 17.991], [6.983, 10.491, 19.166], [10.25, 6.631, 15.248], [1.779, 2.651, 22.334], [1.78, 7.9, 22.331], [7.046, 3.9, 17.143], [7.031, 6.611, 22.7], [7.27, 7.777, 18.569], [3.528, 5.236, 21.233], [5.279, 7.899, 22.332], [3.782, 5.399, 14.556], [8.343, 5.619, 16.777], [0.854, 4.167, 16.265], [7.055, 5.182, 19.002], [0.032, 10.487, 21.233], [8.474, 10.404, 16.886], [3.494, 0.312, 14.952], [0.027, 3.802, 22.757], [5.278, 9.367, 20.944], [1.585, 0.887, 18.338], [5.325, 0.923, 18.632], [5.472, 6.592, 18.555], [0.737, 8.132, 16.137], [4.838, 1.718, 15.377], [1.983, 9.28, 17.525], [0.03, 6.612, 22.7], [3.53, 1.362, 22.706], [1.78, 4.116, 20.942], [8.674, 9.551, 18.56], [3.843, 9.146, 16.061], [8.781, 9.37, 20.94], [1.781, 1.389, 20.752], [8.782, 6.641, 20.746], [8.779, 2.649, 22.326], [0.03, 9.054, 22.758], [10.163, 2.616, 15.592], [7.026, 3.8, 22.753], [5.276, 1.388, 20.746], [7.03, 1.36, 22.697], [8.814, 6.367, 18.59], [2.452, 7.677, 18.838], [5.279, 6.638, 20.748], [7.561, 9.327, 14.752], [5.277, 2.65, 22.327], [8.778, 4.119, 20.939], [8.785, 1.391, 20.744], [0.028, 5.235, 21.232], [1.782, 6.638, 20.748], [7.029, 10.484, 21.231], [0.752, 1.292, 16.611], [3.529, 3.803, 22.759], [1.715, 6.652, 17.407], [7.028, 5.236, 21.231], [3.529, 10.485, 21.237], [0.0, 5.223, 19.056], [5.37, 8.09, 15.375], [0.399, 2.662, 13.695], [3.481, 5.756, 19.08], [3.48, 0.244, 19.096], [1.782, 9.364, 20.94], [8.78, 7.902, 22.328], [5.209, 0.221, 16.75], [3.529, 6.611, 22.703], [0.029, 1.361, 22.703], [5.277, 4.117, 20.937], [4.254, 8.121, 18.06], [7.03, 9.052, 22.757], [5.723, 2.648, 17.902], [8.608, 2.86, 16.906], [10.436, 10.474, 19.13], [9.863, 7.966, 17.95], [1.593, 0.065, 13.323], [2.373, 8.227, 15.08], [7.755, 5.482, 12.153], [1.45, 4.966, 13.688], [3.687, 3.225, 15.958], [9.046, 4.407, 14.508], [7.604, 6.676, 14.587], [8.824, 1.703, 12.235]]}, "structure_after_r2SCAN": {"cell_angstrom": [10.5, 10.5, 28.0], "elements": "O O O O O O O O O Si O O Si Si O Si Si Si O O O O O O O Si O O O O O Si O O O O O O O O O O Si Si Si O Si O O O Si O O O Si Si O O Si Si Si O Si O Si Si O O Si O Si Si O Hf O O Hf Hf Hf O O Hf Hf O O O O Hf O O O O Hf Hf Hf Hf Hf O O O O Hf Hf O O O Hf O Hf O O O Hf Hf O O Hf O O Hf O Hf O O O Hf Hf O O O O O O Hf O O O O O O O O O O Tl O Tl Ac O O O Ac", "tags": "01101110110101000101001000100111001000011100110111111101000100000100111121112212122111121122111111222112222212221121222222121221111122122212111111111111", "positions_angstrom": [[2.528, 2.356, 7.779], [5.735, 3.419, 15.476], [9.615, 0.358, 10.636], [9.384, 2.866, 5.506], [5.313, 1.589, 13.493], [2.222, 3.974, 11.84], [9.821, 9.24, 15.17], [5.701, 1.542, 8.164], [3.722, 2.877, 9.838], [2.222, 8.309, 9.735], [9.777, 0.232, 5.776], [1.545, 7.2, 10.776], [1.121, 2.605, 8.553], [8.419, 10.014, 15.351], [4.651, 5.591, 5.236], [5.046, 5.304, 8.39], [5.757, 1.38, 6.551], [10.08, 9.626, 9.756], [10.267, 6.33, 7.592], [7.449, 10.123, 12.265], [6.161, 8.542, 7.894], [0.676, 4.146, 8.396], [4.856, 5.127, 17.026], [8.3, 8.687, 6.224], [2.06, 7.514, 8.377], [2.782, 2.344, 6.16], [3.215, 1.492, 11.878], [6.246, 7.569, 5.451], [6.214, 5.723, 7.359], [9.663, 8.147, 10.374], [1.249, 9.605, 9.74], [10.415, 6.771, 10.841], [2.756, 3.814, 5.472], [6.211, 10.37, 6.077], [5.766, 1.81, 10.853], [10.495, 1.789, 7.711], [9.468, 9.701, 8.23], [2.093, 6.323, 6.067], [4.251, 1.66, 5.938], [3.805, 8.782, 9.654], [1.274, 2.208, 10.106], [6.346, 8.519, 10.404], [6.706, 8.83, 6.397], [8.045, 3.649, 6.092], [4.294, 4.276, 15.686], [4.852, 10.005, 11.946], [3.29, 5.213, 6.055], [6.088, 7.862, 12.861], [8.5, 0.968, 14.676], [4.928, 6.563, 9.37], [4.793, 1.109, 12.048], [5.768, 4.024, 9.148], [1.766, 2.546, 18.525], [10.119, 6.2, 12.299], [1.117, 7.121, 7.106], [6.257, 9.174, 11.882], [1.428, 1.684, 5.511], [7.371, 4.934, 5.264], [9.78, 4.975, 8.358], [2.574, 2.715, 10.978], [6.162, 5.963, 5.753], [6.855, 2.518, 6.116], [9.676, 9.382, 6.66], [8.59, 4.231, 7.532], [10.389, 1.69, 6.08], [5.289, 8.155, 9.252], [3.717, 4.89, 7.585], [0.492, 8.458, 6.414], [6.363, 7.791, 14.462], [9.627, 5.555, 9.889], [5.233, 2.51, 9.437], [8.486, 5.559, 15.255], [3.118, 8.81, 22.814], [1.231, 4.347, 18.087], [6.569, 10.236, 19.217], [9.866, 6.394, 15.309], [1.369, 2.409, 22.384], [1.37, 7.658, 22.382], [6.711, 3.621, 17.268], [6.621, 6.369, 22.751], [6.868, 7.536, 18.615], [3.118, 4.994, 21.284], [4.87, 7.657, 22.383], [3.527, 5.165, 14.65], [7.955, 5.373, 16.821], [0.529, 3.947, 16.344], [6.676, 4.954, 19.072], [-0.377, 10.244, 21.283], [8.118, 10.181, 16.933], [3.21, -0.005, 14.856], [-0.383, 3.56, 22.808], [4.868, 9.124, 20.994], [1.187, 0.648, 18.381], [4.924, 0.678, 18.678], [5.081, 6.338, 18.6], [0.343, 7.902, 16.173], [4.507, 1.42, 15.318], [1.599, 9.052, 17.555], [-0.38, 6.37, 22.75], [3.121, 1.12, 22.756], [1.37, 3.873, 20.992], [8.272, 9.322, 18.598], [3.486, 8.874, 16.035], [8.372, 9.128, 20.99], [1.372, 1.147, 20.802], [8.373, 6.399, 20.796], [8.369, 2.407, 22.377], [-0.38, 8.812, 22.808], [9.826, 2.408, 15.632], [6.617, 3.558, 22.804], [4.866, 1.145, 20.796], [6.621, 1.118, 22.747], [8.421, 6.138, 18.622], [2.078, 7.476, 18.867], [4.869, 6.396, 20.799], [7.199, 9.101, 14.844], [4.868, 2.408, 22.378], [8.369, 3.877, 20.989], [8.375, 1.148, 20.794], [-0.381, 4.993, 21.282], [1.372, 6.395, 20.799], [6.62, 10.242, 21.282], [0.414, 1.061, 16.65], [3.12, 3.561, 22.81], [1.294, 6.428, 17.5], [6.618, 4.994, 21.282], [3.12, 10.243, 21.288], [-0.425, 4.972, 19.118], [5.008, 7.849, 15.328], [0.11, 2.429, 13.765], [3.089, 5.53, 19.138], [3.078, -0.023, 19.162], [1.372, 9.122, 20.99], [8.371, 7.66, 22.379], [4.794, 0.014, 16.787], [3.119, 6.368, 22.754], [-0.38, 1.119, 22.754], [4.867, 3.875, 20.988], [3.874, 7.852, 18.039], [6.62, 8.81, 22.807], [5.398, 2.436, 18.129], [8.297, 2.636, 17.009], [10.034, 10.237, 19.183], [9.458, 7.738, 17.988], [1.265, -0.095, 13.232], [1.999, 7.911, 15.14], [7.556, 5.642, 11.894], [1.208, 4.824, 13.779], [3.366, 2.91, 15.941], [8.721, 4.148, 14.56], [7.257, 6.433, 14.603], [8.61, 1.613, 12.28]]}, "run_times": ["melt and quench of 2 cells with the learned potential PET-MAD, 64 runs (152 atoms): 2,760 to 8,044 s each on 4 vCPUs (AMD EPYC).", "r²SCAN relaxation, 127 runs (152 atoms): 263 to 1,882 s each on 16 vCPUs (AMD EPYC, Intel Xeon).", "HSE06 single point, 4 runs (152 atoms): 665 to 1,235 s each on 16 vCPUs (AMD EPYC, Intel Xeon)."]}